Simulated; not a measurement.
{"formula": "Li2C5O5·2H2O", "space_group": "C2/c", "property": "one free layer's structure and bands, and the energy to peel it off the crystal", "method": {"name": "r²SCAN+rVV10, with HSE06 for the gap that is marked so", "program": "dft", "known_error": "In our tests its exfoliation energies lay within the wide scatter of measurements for three crystals and 35% under the one measurement for a fourth, the gaps of 11 monolayers were on average a fifth narrower than tunnelling spectra give on a substrate (which itself narrows them), and the ionisation energies of three dichalcogenides were within 0.15 eV of the usual values on a substrate, so that with the narrow gaps their affinities came out 0.4 to 0.6 eV too large, while wide-gap BN's ionisation energy was 1.5 eV too small. Those tests were all without HSE06."}, "notes": ["The layers touch through hydrogen atoms and may be held by hydrogen bonds, which hold none of the crystals in our tests.", "Here k is in the reciprocal vectors of the layer's cell.", "The layer's values leave out spin–orbit coupling.", "The shortest contact between the crystal's layers is H–O.", "The layer was relaxed with about 14 Å of vacuum between its images, keeping its symmetry, and wasn't tested for distortions or unstable vibrations. Its cell is converged to about 0.3% by its stress, with any steps made between relaxations in fixed cells.", "The space group and the ground state are the bulk crystal's, as are the sizes of the errors in the later notes, though their warnings about the method hold for the layer too.", "The remaining notes are on the crystal's structure and ground state.", "The gap in r²SCAN+rVV10 is typically 20 to 30% too narrow, by our tests."], "caution": "Some of these results are doubtful; see the notes after them.", "values": {"exfoliation_energy_meV_per_Å2": 47.4, "exfoliation_energy_meV_per_atom": 64, "layer_band_gap_eV": 2.02, "layer_gap_is_direct": null, "layer_least_direct_gap_eV": 2.05, "layer_least_direct_gap_at": "Γ", "layer_band_gap_hse06_eV": 2.58, "layer_ionisation_energy_eV": 5.04, "layer_electron_affinity_eV": 3.02, "layer_magnetic_order": "none", "layer_thickness_between_outermost_nuclei_Å": 6.84, "layer_strain_when_freed_percent": {"least": -0.3, "greatest": 1.3}, "layer_spacing_in_the_crystal_Å": 7.15, "shortest_contact_between_layers_Å": 1.67}, "structure": {"free_layer": {"layer_group_in_its_standard_setting": "p2/b11", "cell": {"a": 6.462, "b": 7.544, "gamma": 90.0}, "columns": ["element", "x", "y", "height_Å"], "atoms": [["Li", 0.2479, 0.9334, -1.531], ["Li", 0.7479, 0.0666, -1.531], ["Li", 0.2521, 0.9334, 1.531], ["Li", 0.7521, 0.0666, 1.531], ["H", 0.4948, 0.0268, -3.418], ["H", 0.9948, 0.9732, -3.418], ["H", 0.079, 0.1443, -2.629], ["H", 0.579, 0.8557, -2.629], ["H", 0.421, 0.1443, 2.629], ["H", 0.921, 0.8557, 2.629], ["H", 0.0052, 0.0268, 3.418], ["H", 0.5052, 0.9732, 3.418], ["C", 0.2295, 0.3685, -1.19], ["C", 0.7295, 0.6315, -1.19], ["C", 0.2398, 0.5537, -0.735], ["C", 0.7399, 0.4463, -0.735], ["C", 0.25, 0.2565, 0.0], ["C", 0.75, 0.7435, 0.0], ["C", 0.2602, 0.5537, 0.735], ["C", 0.7601, 0.4463, 0.735], ["C", 0.2705, 0.3685, 1.19], ["C", 0.7705, 0.6315, 1.19], ["O", 0.0075, 0.0257, -2.547], ["O", 0.5075, 0.9743, -2.547], ["O", 0.2055, 0.3186, -2.364], ["O", 0.7055, 0.6814, -2.364], ["O", 0.2315, 0.6881, -1.439], ["O", 0.7315, 0.3119, -1.439], ["O", 0.25, 0.0893, 0.0], ["O", 0.75, 0.9107, 0.0], ["O", 0.2685, 0.6881, 1.439], ["O", 0.7685, 0.3119, 1.439], ["O", 0.2945, 0.3186, 2.364], ["O", 0.7945, 0.6814, 2.364], ["O", 0.4925, 0.0257, 2.547], ["O", 0.9925, 0.9743, 2.547]], "relaxed_in": "r²SCAN+rVV10"}, "bulk_crystal": {"cell": {"a": 14.863, "b": 7.564, "c": 6.38, "beta": 105.79}, "sites": [["Li", "8f", 0.112, 0.0584, 0.3128], ["H", "8f", 0.1983, 0.1389, 0.6865], ["H", "8f", 0.2435, 0.0388, 0.1328], ["C", "4e", 0, 0.7395, 0.25], ["C", "8f", 0.0513, 0.441, 0.275], ["C", "8f", 0.0827, 0.374, 0.791], ["O", "4e", 0, 0.9056, 0.25], ["O", "8f", 0.1024, 0.3091, 0.2988], ["O", "8f", 0.1654, 0.3239, 0.8317], ["O", "8f", 0.1835, 0.0242, 0.6151]], "relaxed_in": "r²SCAN+rVV10", "starting_structure": "a measured one from the Crystallography Open Database"}}, "ground_state": {"method": "r²SCAN+rVV10", "program": "dft", "energy_above_hull_meV_per_atom": 177, "magnetic_order": "none"}, "notes_on_the_results": {"notes": ["The layer's gap comes out indirect, with its valence top at Γ and its conduction bottom at a point near k = (0.42, 0.5), but by under 0.1 eV, too little for the method to settle.", "In HSE06, by the DFT code, at the same positions and without spin–orbit coupling, the layer's gap is 2.58 eV, direct or nearly so. The crystal's gap in HSE06 is 2.43 eV."]}, "run_times": {"this_property": ["r²SCAN+rVV10 single point, 16 runs (36 atoms): from 7 s to 12 s (both of those: 48 k-points) on 16 vCPUs (AMD EPYC), summing to 2.4 min.", "r²SCAN+rVV10 relaxation in a fixed cell, 8 runs (36 atoms): from 12 s (12 k-points, cell with vacuum, 5 steps) to 27 s (48 k-points, 11 steps) on 16 vCPUs (AMD EPYC), summing to 2.4 min.", "r²SCAN+rVV10 single point with band energies, 2 runs (36 atoms, 12 k-points, cell with vacuum): 17 s (bands at 32 k-points) and 19 s (bands at 38 k-points) on 16 vCPUs (AMD EPYC).", "HSE06 single point with band energies (36 atoms, 9 k-points, bands at 3 k-points, cell with vacuum): 27 s on 32 vCPUs (AMD EPYC).", "HSE06 single point with band energies (36 atoms, 30 k-points, bands at 1 k-point): 25 s on 16 vCPUs (AMD EPYC).", "Together these used 1.8 vCPU-hours."]}}